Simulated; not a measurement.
{"formula": "LaYAg2As4", "space_group": "P4mm", "property": "relaxed structure and formation energy", "method": {"name": "r²SCAN", "program": "dft", "known_error": "On compounds other than oxides and halides in our tests, it missed measured formation enthalpies by 0.06 eV per atom and volumes by 1.6% on average. Its competing phases and elements may have used any of our builds. Put on one zero, their energies agreed within 0.13 meV per atom in nine of ten, but about one magnetic run in fifty ended in another state."}, "notes": ["A learned potential took the relaxation's first steps, and DFT finished it. No distortion of lower symmetry was looked for, except any that an order of spins or orbitals brings, so the crystal may be unstable against one.", "The hull is built from a list of measured and predicted phases of these elements, in the same method. Most of those were relaxed by a learned potential and then loosely by DFT, which in a few left the potential's cell as it was.", "In our tests the cohesive energies of 22 transition metals missed by 0.4 eV per atom on average, and a compound carries its elements' errors in proportion.", "The states at the Fermi level are averaged over about 0.1 eV.", "A label such as As1 counts that element's sites, in the structure's order.", "Our list of phases has no other structure of this formula, so none was compared."], "values": {"formation_energy_eV_per_atom": -0.89, "energy_above_hull_meV_per_atom": 44, "cohesive_energy_eV_per_atom": 4.05, "band_gap_eV": 0.0, "states_at_fermi_level_per_eV_per_atom": 0.22, "unenhanced_sommerfeld_coefficient_mJ_per_K2_per_mol_of_atoms": 0.52, "density_g_per_cm3": 7.15, "volume_Å3_per_atom": 21.58, "magnetic_order": "none", "dimensions_of_bonding": 3, "is_polar": true, "nearest_neighbours_Å": {"Ag–As": 2.75, "As–As": 2.84, "Y–As": 2.99, "La–As": 3.05}, "neighbours": {"La": "8 As (4 at 3.05 and 4 at 3.22 Å), 4 Ag at 3.61 Å and 4 La at 4.02 Å", "Y": "8 As (4 at 2.99 and 4 at 3.08 Å) and 4 Ag at 3.48 Å", "Ag": "4 As (2 at 2.75 and 2 at 2.77 Å), 4 Ag at 2.84 Å, 2 Y at 3.48 Å and 2 La at 3.61 Å [AgAs₄ tetrahedron, angles 93 to 118°]", "As1": "4 Ag at 2.77 Å and 4 Y at 2.99 Å", "As2": "4 Ag at 2.75 Å and 4 La at 3.05 Å", "As3": "4 As at 2.84 Å, 2 Y at 3.08 Å and 2 La at 3.22 Å"}, "lowest_mixture_of_other_formulas": [{"formula": "LaAgAs2", "space_group": "Pbcm", "share_of_atoms": 0.5, "formation_energy_eV_per_atom": -0.96, "structure_is_from": "the Materials Project"}, {"formula": "YAs", "space_group": "Fm-3m", "share_of_atoms": 0.25, "formation_energy_eV_per_atom": -1.816, "structure_is_from": "the Materials Project"}, {"formula": "Ag", "share_of_atoms": 0.125}, {"formula": "As", "share_of_atoms": 0.125}], "energy_above_that_mixture_meV_per_atom": 44}, "structure": {"cell": {"a": 4.019, "c": 10.688}, "sites": [["La", "1a", 0, 0, 0], ["Y", "1b", 0.5, 0.5, 0.454], ["Ag", "2c", 0.5, 0, 0.7196], ["As", "1a", 0, 0, 0.5419], ["As", "1b", 0.5, 0.5, 0.8958], ["As", "2c", 0.5, 0, 0.2354]], "relaxed_in": "r²SCAN", "before_relaxation": {"source": "a calculated one from the Open Quantum Materials Database", "space_group": "P4mm", "cell": {"a": 4.055, "c": 10.52}, "sites": [["La", "1a", 0, 0, 0], ["Y", "1b", 0.5, 0.5, 0.4555], ["Ag", "2c", 0.5, 0, 0.7206], ["As", "1a", 0, 0, 0.5397], ["As", "1b", 0.5, 0.5, 0.9001], ["As", "2c", 0.5, 0, 0.2358]]}}, "notes_on_the_results": {"notes": ["Through its 8 As, La shares faces with 4 La, edges with 4 Y and 4 Ag, and corners with 4 La and 8 Ag. Through its 8 As, Y shares faces with 4 Y, edges with 4 La and 4 Ag, and corners with 4 Y and 8 Ag. Through its 4 As, Ag shares edges with 2 La, 2 Y and 4 Ag, and corners with 4 La, 4 Y and 4 Ag (Ag–As–Ag 93 to 94°).", "The formation energy is relative to double hcp La, hcp Y (ferromagnetic in r²SCAN, unlike the real metal; the moments lower that metal by about 40 meV per Y atom), fcc Ag and black As (not its usual form).", "No lower state came from starting with parallel spins.", "Its electrons could fill whole bands, but these overlap the next by at least 0.80 eV."]}, "run_times": {"relaxation_and_ground_state": ["The learned potential PET-MAD, first guess at the structure, which DFT may not use (8 atoms): 15 s on 4 vCPUs (AMD EPYC).", "r²SCAN single point, 5 runs (8 atoms): from 14 s (196 k-points, spin-polarised, light settings) to 31 s (486 k-points) on 4 vCPUs, summing to 1.7 min.", "r²SCAN relaxation (8 atoms, 256 k-points, 5 steps): 33 s on 4 vCPUs (AMD EPYC).", "r²SCAN single point with band energies (8 atoms, 256 k-points, bands at 126 k-points): 27 s on 4 vCPUs (AMD EPYC).", "Together these used 12 vCPU-minutes."]}}